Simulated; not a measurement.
{"series": "A film of polar (Pca2₁) ZrO₂, at the polar bulk's lattice, between Pd(111) electrodes", "what_changes": "the film's orientation", "about": "These values are gathered from the members' own records, and the series may have further members that aren't given here. A pair of members is compared in the methods that have both. The methods disagree on it if two put it in opposite orders, each by more than any stated margin, and it's otherwise too close to tell if one is within that margin. Signs are counted likewise. A percentage is null where the mean size is within the margin. Agreement between methods doesn't show that they're right.", "quantities": [{"quantity": "the electron barrier at the top electrode, with the polarisation pointing towards it, with HSE06's band edges, in eV", "methods_and_checks": ["Each is a shorted, periodic stack at 0 K, relaxed in r²SCAN+rVV10 in VASP from one domain, with interfaces that the learned potential PET-MAD proposed. The other methods are single points on that structure. The electrodes are strained onto the film, by amounts and in cells that can differ between members. An alloy is one ordered arrangement. A stack with an electrode of pure Fe, Co or Ni has collinear spin, and any other has no spin, even if it's magnetic. A barrier is the distance from the Fermi level to the film's band edge, extrapolated to its outermost cations along the straight line of the electrostatic potential at its middle's atoms, whose slope is the field. In a polar (001) fluorite that line is fitted with a tail from each face, which falls to 31% a plane, so its field is the one that the middle would have without the faces' distortions. The values with HSE06's edges are r²SCAN+rVV10's, moved by HSE06's shift of the edge in the film's bulk, so for one bulk their changes are r²SCAN+rVV10's own. These ideal interfaces miss our marks against measured ones, which are rough, oxidised and full of defects. Our 52 barriers with HSE06's edges are a mean of 0.6 eV (28%) off, counting three that we couldn't calculate as wholly wrong, and their changes between electrodes 0.47 eV (94%), with 71% of signs right. In GaN the Fermi level always came out too near the valence band, by up to 1.2 eV. In our own tests, HSE06 in the whole stack differed from its edges alone by a mean of 0.15 eV, and by up to 0.7 (25%). An electrode twice as thick moved two stacks' barriers by up to 0.07 eV (3%), and Quantum ESPRESSO matched VASP's PBEsol barriers to a mean of 0.01 eV (under 1%). Faces of nearly the same energy can have very different barriers, and the search can miss a lower one. Between HfO₂, Hf₀.₅Zr₀.₅O₂ and ZrO₂ on one electrode, beyond the usual shift between those films, 30% of the barriers differed by over 0.25 eV (14% of their mean), and the worst by 2.5 eV, which can reverse the change on switching. So such a difference may come from the face that was found, and not from the film or electrode."], "members": [{"member": "(001), 8 cation planes thick", "note": "Its cell has 27 Å², with an electrode strained by up to 6%.", "HSE06's edges on r²SCAN+rVV10's line-up": 3.24}, {"member": "(111), 6 cation planes thick", "note": "Its cell has 46 Å², with an electrode strained by up to 2%.", "HSE06's edges on r²SCAN+rVV10's line-up": 2.4}]}, {"quantity": "the electron barrier at the top electrode, with the polarisation pointing towards it, in eV", "methods_and_checks": ["Each is a shorted, periodic stack at 0 K, relaxed in r²SCAN+rVV10 in VASP from one domain, with interfaces that the learned potential PET-MAD proposed. The other methods are single points on that structure. The electrodes are strained onto the film, by amounts and in cells that can differ between members. An alloy is one ordered arrangement. A stack with an electrode of pure Fe, Co or Ni has collinear spin, and any other has no spin, even if it's magnetic. A barrier is the distance from the Fermi level to the film's band edge, extrapolated to its outermost cations along the straight line of the electrostatic potential at its middle's atoms, whose slope is the field. In a polar (001) fluorite that line is fitted with a tail from each face, which falls to 31% a plane, so its field is the one that the middle would have without the faces' distortions. These ideal interfaces miss our marks against measured ones, which are rough, oxidised and full of defects. Our 52 barriers with HSE06's edges are a mean of 0.6 eV (28%) off, counting three that we couldn't calculate as wholly wrong, and their changes between electrodes 0.47 eV (94%), with 71% of signs right. In GaN the Fermi level always came out too near the valence band, by up to 1.2 eV. In our own tests, HSE06 in the whole stack differed from its edges alone by a mean of 0.15 eV, and by up to 0.7 (25%). An electrode twice as thick moved two stacks' barriers by up to 0.07 eV (3%), and Quantum ESPRESSO matched VASP's PBEsol barriers to a mean of 0.01 eV (under 1%). Faces of nearly the same energy can have very different barriers, and the search can miss a lower one. Between HfO₂, Hf₀.₅Zr₀.₅O₂ and ZrO₂ on one electrode, beyond the usual shift between those films, 30% of the barriers differed by over 0.25 eV (14% of their mean), and the worst by 2.5 eV, which can reverse the change on switching. So such a difference may come from the face that was found, and not from the film or electrode."], "members": [{"member": "(001), 8 cation planes thick", "note": "Its cell has 27 Å², with an electrode strained by up to 6%.", "r²SCAN+rVV10": 2.83, "PBEsol": 2.52, "LDA": 2.48, "RPBE": 2.56, "TASK": 3.25}, {"member": "(111), 6 cation planes thick", "note": "Its cell has 46 Å², with an electrode strained by up to 2%.", "r²SCAN+rVV10": 2.0, "PBEsol": 1.74, "LDA": 1.71, "RPBE": 1.78, "TASK": 2.37}], "agreement": {"margin": 0.05, "all methods": {"on_each_member's_sign": {"agree": 2, "disagree": 0}, "on_each_pair's_order": {"agree": 1, "disagree": 0}}, "PBEsol against r²SCAN+rVV10": {"on_each_member's_sign": {"agree": 2, "disagree": 0}, "on_each_pair's_order": {"agree": 1, "disagree": 0}, "mean_difference": -0.285, "mean_absolute_difference_as_percent_of_the_mean_size": 11.8, "mean_absolute_difference_in_changes_between_members_as_percent_of_their_mean_size": 6.0}, "LDA against r²SCAN+rVV10": {"on_each_member's_sign": {"agree": 2, "disagree": 0}, "on_each_pair's_order": {"agree": 1, "disagree": 0}, "mean_difference": -0.32, "mean_absolute_difference_as_percent_of_the_mean_size": 13.3, "mean_absolute_difference_in_changes_between_members_as_percent_of_their_mean_size": 7.2}, "RPBE against r²SCAN+rVV10": {"on_each_member's_sign": {"agree": 2, "disagree": 0}, "on_each_pair's_order": {"agree": 1, "disagree": 0}, "mean_difference": -0.245, "mean_absolute_difference_as_percent_of_the_mean_size": 10.1, "mean_absolute_difference_in_changes_between_members_as_percent_of_their_mean_size": 6.0}, "TASK against r²SCAN+rVV10": {"on_each_member's_sign": {"agree": 2, "disagree": 0}, "on_each_pair's_order": {"agree": 1, "disagree": 0}, "mean_difference": 0.395, "mean_absolute_difference_as_percent_of_the_mean_size": 16.4, "mean_absolute_difference_in_changes_between_members_as_percent_of_their_mean_size": 6.0}}}, {"quantity": "the electron barrier at the top electrode, with the polarisation pointing away from it, with HSE06's band edges, in eV", "methods_and_checks": ["Each is a shorted, periodic stack at 0 K, relaxed in r²SCAN+rVV10 in VASP from one domain, with interfaces that the learned potential PET-MAD proposed. The other methods are single points on that structure. The electrodes are strained onto the film, by amounts and in cells that can differ between members. An alloy is one ordered arrangement. A stack with an electrode of pure Fe, Co or Ni has collinear spin, and any other has no spin, even if it's magnetic. A barrier is the distance from the Fermi level to the film's band edge, extrapolated to its outermost cations along the straight line of the electrostatic potential at its middle's atoms, whose slope is the field. In a polar (001) fluorite that line is fitted with a tail from each face, which falls to 31% a plane, so its field is the one that the middle would have without the faces' distortions. The values with HSE06's edges are r²SCAN+rVV10's, moved by HSE06's shift of the edge in the film's bulk, so for one bulk their changes are r²SCAN+rVV10's own. These ideal interfaces miss our marks against measured ones, which are rough, oxidised and full of defects. Our 52 barriers with HSE06's edges are a mean of 0.6 eV (28%) off, counting three that we couldn't calculate as wholly wrong, and their changes between electrodes 0.47 eV (94%), with 71% of signs right. In GaN the Fermi level always came out too near the valence band, by up to 1.2 eV. In our own tests, HSE06 in the whole stack differed from its edges alone by a mean of 0.15 eV, and by up to 0.7 (25%). An electrode twice as thick moved two stacks' barriers by up to 0.07 eV (3%), and Quantum ESPRESSO matched VASP's PBEsol barriers to a mean of 0.01 eV (under 1%). Faces of nearly the same energy can have very different barriers, and the search can miss a lower one. Between HfO₂, Hf₀.₅Zr₀.₅O₂ and ZrO₂ on one electrode, beyond the usual shift between those films, 30% of the barriers differed by over 0.25 eV (14% of their mean), and the worst by 2.5 eV, which can reverse the change on switching. So such a difference may come from the face that was found, and not from the film or electrode."], "members": [{"member": "(001), 8 cation planes thick", "note": "Its cell has 27 Å², with an electrode strained by up to 6%.", "HSE06's edges on r²SCAN+rVV10's line-up": 2.56}, {"member": "(111), 6 cation planes thick", "note": "Its cell has 46 Å², with an electrode strained by up to 2%.", "HSE06's edges on r²SCAN+rVV10's line-up": 2.56}]}, {"quantity": "the electron barrier at the top electrode, with the polarisation pointing away from it, in eV", "methods_and_checks": ["Each is a shorted, periodic stack at 0 K, relaxed in r²SCAN+rVV10 in VASP from one domain, with interfaces that the learned potential PET-MAD proposed. The other methods are single points on that structure. The electrodes are strained onto the film, by amounts and in cells that can differ between members. An alloy is one ordered arrangement. A stack with an electrode of pure Fe, Co or Ni has collinear spin, and any other has no spin, even if it's magnetic. A barrier is the distance from the Fermi level to the film's band edge, extrapolated to its outermost cations along the straight line of the electrostatic potential at its middle's atoms, whose slope is the field. In a polar (001) fluorite that line is fitted with a tail from each face, which falls to 31% a plane, so its field is the one that the middle would have without the faces' distortions. These ideal interfaces miss our marks against measured ones, which are rough, oxidised and full of defects. Our 52 barriers with HSE06's edges are a mean of 0.6 eV (28%) off, counting three that we couldn't calculate as wholly wrong, and their changes between electrodes 0.47 eV (94%), with 71% of signs right. In GaN the Fermi level always came out too near the valence band, by up to 1.2 eV. In our own tests, HSE06 in the whole stack differed from its edges alone by a mean of 0.15 eV, and by up to 0.7 (25%). An electrode twice as thick moved two stacks' barriers by up to 0.07 eV (3%), and Quantum ESPRESSO matched VASP's PBEsol barriers to a mean of 0.01 eV (under 1%). Faces of nearly the same energy can have very different barriers, and the search can miss a lower one. Between HfO₂, Hf₀.₅Zr₀.₅O₂ and ZrO₂ on one electrode, beyond the usual shift between those films, 30% of the barriers differed by over 0.25 eV (14% of their mean), and the worst by 2.5 eV, which can reverse the change on switching. So such a difference may come from the face that was found, and not from the film or electrode."], "members": [{"member": "(001), 8 cation planes thick", "note": "Its cell has 27 Å², with an electrode strained by up to 6%.", "r²SCAN+rVV10": 2.15, "PBEsol": 1.87, "LDA": 1.84, "RPBE": 1.92, "TASK": 2.55}, {"member": "(111), 6 cation planes thick", "note": "Its cell has 46 Å², with an electrode strained by up to 2%.", "r²SCAN+rVV10": 2.15, "PBEsol": 1.89, "LDA": 1.86, "RPBE": 1.93, "TASK": 2.54}], "agreement": {"margin": 0.05, "all methods": {"on_each_member's_sign": {"agree": 2, "disagree": 0}, "on_each_pair's_order": {"agree": 0, "disagree": 0, "too_close_to_tell": 1}}, "PBEsol against r²SCAN+rVV10": {"on_each_member's_sign": {"agree": 2, "disagree": 0}, "on_each_pair's_order": {"agree": 0, "disagree": 0, "too_close_to_tell": 1}, "mean_difference": -0.27, "mean_absolute_difference_as_percent_of_the_mean_size": 12.6, "mean_absolute_difference_in_changes_between_members_as_percent_of_their_mean_size": null}, "LDA against r²SCAN+rVV10": {"on_each_member's_sign": {"agree": 2, "disagree": 0}, "on_each_pair's_order": {"agree": 0, "disagree": 0, "too_close_to_tell": 1}, "mean_difference": -0.3, "mean_absolute_difference_as_percent_of_the_mean_size": 14.0, "mean_absolute_difference_in_changes_between_members_as_percent_of_their_mean_size": null}, "RPBE against r²SCAN+rVV10": {"on_each_member's_sign": {"agree": 2, "disagree": 0}, "on_each_pair's_order": {"agree": 0, "disagree": 0, "too_close_to_tell": 1}, "mean_difference": -0.225, "mean_absolute_difference_as_percent_of_the_mean_size": 10.5, "mean_absolute_difference_in_changes_between_members_as_percent_of_their_mean_size": null}, "TASK against r²SCAN+rVV10": {"on_each_member's_sign": {"agree": 2, "disagree": 0}, "on_each_pair's_order": {"agree": 0, "disagree": 0, "too_close_to_tell": 1}, "mean_difference": 0.395, "mean_absolute_difference_as_percent_of_the_mean_size": 18.4, "mean_absolute_difference_in_changes_between_members_as_percent_of_their_mean_size": null}}}, {"quantity": "the upward polarisation in the film's middle, as a share of the bulk's at the same strain, after relaxing from the upward state", "methods_and_checks": ["Each is a shorted, periodic stack at 0 K, relaxed in r²SCAN+rVV10 in VASP from one domain, with interfaces that the learned potential PET-MAD proposed. The other methods are single points on that structure. The electrodes are strained onto the film, by amounts and in cells that can differ between members. An alloy is one ordered arrangement. A stack with an electrode of pure Fe, Co or Ni has collinear spin, and any other has no spin, even if it's magnetic. The barriers' changes on switching also miss our mark. Eight are a mean of 0.7 eV (130%) from measured ones, which is worse than guessing no change. SrRuO₃'s screening length on BaTiO₃ is 2.1 and 3.4 times two measured ones. An electrode twice as thick moved two stacks' changes by 0.05 eV (14 and 10%). Faces of nearly the same energy can have very different barriers, and the search can miss a lower one. Between HfO₂, Hf₀.₅Zr₀.₅O₂ and ZrO₂ on one electrode, beyond the usual shift between those films, 30% of the barriers differed by over 0.25 eV (14% of their mean), and the worst by 2.5 eV, which can reverse the change on switching. So such a difference may come from the face that was found, and not from the film or electrode."], "members": [{"member": "(001), 8 cation planes thick", "note": "Its cell has 27 Å², with an electrode strained by up to 6%.", "r²SCAN+rVV10": 1.12}, {"member": "(111), 6 cation planes thick", "note": "Its cell has 46 Å², with an electrode strained by up to 2%.", "r²SCAN+rVV10": 0.95}]}, {"quantity": "the top electrode's electron barrier with the polarisation pointing away from it, less that with it pointing towards it, in eV", "methods_and_checks": ["Each is a shorted, periodic stack at 0 K, relaxed in r²SCAN+rVV10 in VASP from one domain, with interfaces that the learned potential PET-MAD proposed. The other methods are single points on that structure. The electrodes are strained onto the film, by amounts and in cells that can differ between members. An alloy is one ordered arrangement. A stack with an electrode of pure Fe, Co or Ni has collinear spin, and any other has no spin, even if it's magnetic. A barrier is the distance from the Fermi level to the film's band edge, extrapolated to its outermost cations along the straight line of the electrostatic potential at its middle's atoms, whose slope is the field. In a polar (001) fluorite that line is fitted with a tail from each face, which falls to 31% a plane, so its field is the one that the middle would have without the faces' distortions. A cubic electrode on a perovskite starts from one registry in both polarities, and otherwise each polarity has its own lowest interfaces. A change in their bonding can outweigh the imperfect screening, and reverse the sign. The barriers' changes on switching also miss our mark. Eight are a mean of 0.7 eV (130%) from measured ones, which is worse than guessing no change. SrRuO₃'s screening length on BaTiO₃ is 2.1 and 3.4 times two measured ones. An electrode twice as thick moved two stacks' changes by 0.05 eV (14 and 10%). Faces of nearly the same energy can have very different barriers, and the search can miss a lower one. Between HfO₂, Hf₀.₅Zr₀.₅O₂ and ZrO₂ on one electrode, beyond the usual shift between those films, 30% of the barriers differed by over 0.25 eV (14% of their mean), and the worst by 2.5 eV, which can reverse the change on switching. So such a difference may come from the face that was found, and not from the film or electrode."], "members": [{"member": "(001), 8 cation planes thick", "note": "Its cell has 27 Å², with an electrode strained by up to 6%.", "r²SCAN+rVV10": -0.68, "PBEsol": -0.65, "LDA": -0.64, "RPBE": -0.64, "TASK": -0.7}, {"member": "(111), 6 cation planes thick", "note": "Its cell has 46 Å², with an electrode strained by up to 2%.", "r²SCAN+rVV10": 0.15, "PBEsol": 0.15, "LDA": 0.15, "RPBE": 0.15, "TASK": 0.16}], "agreement": {"margin": 0.05, "all methods": {"on_each_member's_sign": {"agree": 2, "disagree": 0}, "on_each_pair's_order": {"agree": 1, "disagree": 0}}, "PBEsol against r²SCAN+rVV10": {"on_each_member's_sign": {"agree": 2, "disagree": 0}, "on_each_pair's_order": {"agree": 1, "disagree": 0}, "mean_difference": 0.015, "mean_absolute_difference_as_percent_of_the_mean_size": 3.6, "mean_absolute_difference_in_changes_between_members_as_percent_of_their_mean_size": 3.6}, "LDA against r²SCAN+rVV10": {"on_each_member's_sign": {"agree": 2, "disagree": 0}, "on_each_pair's_order": {"agree": 1, "disagree": 0}, "mean_difference": 0.02, "mean_absolute_difference_as_percent_of_the_mean_size": 4.8, "mean_absolute_difference_in_changes_between_members_as_percent_of_their_mean_size": 4.8}, "RPBE against r²SCAN+rVV10": {"on_each_member's_sign": {"agree": 2, "disagree": 0}, "on_each_pair's_order": {"agree": 1, "disagree": 0}, "mean_difference": 0.02, "mean_absolute_difference_as_percent_of_the_mean_size": 4.8, "mean_absolute_difference_in_changes_between_members_as_percent_of_their_mean_size": 4.8}, "TASK against r²SCAN+rVV10": {"on_each_member's_sign": {"agree": 2, "disagree": 0}, "on_each_pair's_order": {"agree": 1, "disagree": 0}, "mean_difference": -0.005, "mean_absolute_difference_as_percent_of_the_mean_size": 3.6, "mean_absolute_difference_in_changes_between_members_as_percent_of_their_mean_size": 3.6}}}, {"quantity": "the top electrode's effective screening length, in Å", "methods_and_checks": ["Each is a shorted, periodic stack at 0 K, relaxed in r²SCAN+rVV10 in VASP from one domain, with interfaces that the learned potential PET-MAD proposed. The other methods are single points on that structure. The electrodes are strained onto the film, by amounts and in cells that can differ between members. An alloy is one ordered arrangement. A stack with an electrode of pure Fe, Co or Ni has collinear spin, and any other has no spin, even if it's magnetic. A barrier is the distance from the Fermi level to the film's band edge, extrapolated to its outermost cations along the straight line of the electrostatic potential at its middle's atoms, whose slope is the field. In a polar (001) fluorite that line is fitted with a tail from each face, which falls to 31% a plane, so its field is the one that the middle would have without the faces' distortions. The effective screening length is ε₀ times the barrier's change on switching, over the displacement field's. A cubic electrode on a perovskite starts from one registry in both polarities, and otherwise each polarity has its own lowest interfaces. A change in their bonding can outweigh the imperfect screening, and reverse the sign. The barriers' changes on switching also miss our mark. Eight are a mean of 0.7 eV (130%) from measured ones, which is worse than guessing no change. SrRuO₃'s screening length on BaTiO₃ is 2.1 and 3.4 times two measured ones. An electrode twice as thick moved two stacks' changes by 0.05 eV (14 and 10%). Faces of nearly the same energy can have very different barriers, and the search can miss a lower one. Between HfO₂, Hf₀.₅Zr₀.₅O₂ and ZrO₂ on one electrode, beyond the usual shift between those films, 30% of the barriers differed by over 0.25 eV (14% of their mean), and the worst by 2.5 eV, which can reverse the change on switching. So such a difference may come from the face that was found, and not from the film or electrode."], "members": [{"member": "(001), 8 cation planes thick", "note": "Its cell has 27 Å², with an electrode strained by up to 6%.", "r²SCAN+rVV10": -0.048}, {"member": "(111), 6 cation planes thick", "note": "Its cell has 46 Å², with an electrode strained by up to 2%.", "r²SCAN+rVV10": 0.023}]}, {"quantity": "the field along the polarisation, in MV/cm", "methods_and_checks": ["Each is a shorted, periodic stack at 0 K, relaxed in r²SCAN+rVV10 in VASP from one domain, with interfaces that the learned potential PET-MAD proposed. The other methods are single points on that structure. The electrodes are strained onto the film, by amounts and in cells that can differ between members. An alloy is one ordered arrangement. A stack with an electrode of pure Fe, Co or Ni has collinear spin, and any other has no spin, even if it's magnetic. A barrier is the distance from the Fermi level to the film's band edge, extrapolated to its outermost cations along the straight line of the electrostatic potential at its middle's atoms, whose slope is the field. In a polar (001) fluorite that line is fitted with a tail from each face, which falls to 31% a plane, so its field is the one that the middle would have without the faces' distortions. A cubic electrode on a perovskite starts from one registry in both polarities, and otherwise each polarity has its own lowest interfaces. A change in their bonding can outweigh the imperfect screening, and reverse the sign. The barriers' changes on switching also miss our mark. Eight are a mean of 0.7 eV (130%) from measured ones, which is worse than guessing no change. SrRuO₃'s screening length on BaTiO₃ is 2.1 and 3.4 times two measured ones. An electrode twice as thick moved two stacks' changes by 0.05 eV (14 and 10%). Faces of nearly the same energy can have very different barriers, and the search can miss a lower one. Between HfO₂, Hf₀.₅Zr₀.₅O₂ and ZrO₂ on one electrode, beyond the usual shift between those films, 30% of the barriers differed by over 0.25 eV (14% of their mean), and the worst by 2.5 eV, which can reverse the change on switching. So such a difference may come from the face that was found, and not from the film or electrode."], "members": [{"member": "(001), 8 cation planes thick", "note": "Its cell has 27 Å², with an electrode strained by up to 6%.", "r²SCAN+rVV10": 3.86, "PBEsol": 3.68, "LDA": 3.67, "RPBE": 3.65, "TASK": 4.01}, {"member": "(111), 6 cation planes thick", "note": "Its cell has 46 Å², with an electrode strained by up to 2%.", "r²SCAN+rVV10": -1.03, "PBEsol": -1.01, "LDA": -1.03, "RPBE": -0.99, "TASK": -1.1}], "agreement": {"margin": 0.3, "all methods": {"on_each_member's_sign": {"agree": 2, "disagree": 0}, "on_each_pair's_order": {"agree": 1, "disagree": 0}}, "PBEsol against r²SCAN+rVV10": {"on_each_member's_sign": {"agree": 2, "disagree": 0}, "on_each_pair's_order": {"agree": 1, "disagree": 0}, "mean_difference": -0.08, "mean_absolute_difference_as_percent_of_the_mean_size": 4.1, "mean_absolute_difference_in_changes_between_members_as_percent_of_their_mean_size": 4.1}, "LDA against r²SCAN+rVV10": {"on_each_member's_sign": {"agree": 2, "disagree": 0}, "on_each_pair's_order": {"agree": 1, "disagree": 0}, "mean_difference": -0.095, "mean_absolute_difference_as_percent_of_the_mean_size": 3.9, "mean_absolute_difference_in_changes_between_members_as_percent_of_their_mean_size": 3.9}, "RPBE against r²SCAN+rVV10": {"on_each_member's_sign": {"agree": 2, "disagree": 0}, "on_each_pair's_order": {"agree": 1, "disagree": 0}, "mean_difference": -0.085, "mean_absolute_difference_as_percent_of_the_mean_size": 5.1, "mean_absolute_difference_in_changes_between_members_as_percent_of_their_mean_size": 5.1}, "TASK against r²SCAN+rVV10": {"on_each_member's_sign": {"agree": 2, "disagree": 0}, "on_each_pair's_order": {"agree": 1, "disagree": 0}, "mean_difference": 0.04, "mean_absolute_difference_as_percent_of_the_mean_size": 4.5, "mean_absolute_difference_in_changes_between_members_as_percent_of_their_mean_size": 4.5}}}]}